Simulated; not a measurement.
{"material": "amorphous Hf₄₉La₂₁Zr₁₇Al₁₃ oxynitride with 6% N", "family": "amorphous high-κ oxides", "design": {"base": "Hf", "second": "Zr", "second_percent": 17, "third": "Al", "third_percent": 13, "fourth": "La", "fourth_percent": 21, "nitrogen": 6}, "nominal_atomic_percent": {"Al": 4.68, "Hf": 17.65, "La": 7.56, "N": 3.84, "O": 60.15, "Zr": 6.12}, "method": "One cell of this glass, which learned potentials quenched from the melt and DFT then relaxed. One cell's values scatter about the glass's. Springs kept the hot anions from pairing. So fast a quench leaves more disorder than a real glass has, and the composition may really crystallise or unmix. VASP then calculated the cells in r²SCAN+rVV10 at one k-point, without spin. A cell counts as relaxed if no force is over 0.15 eV/Å. A learned potential proposes how the ions follow a strain or a field, and directions in which it slides are pinned. That can leave one cell's modulus a fifth too high. The moduli are Voigt's averages, an upper bound. Neighbours are counted within 1.32 times the cation's usual distance to its three nearest anions, and their means are over the cations. The mean bond length averages each kind of bond's median. The formation energy is from the elements' crystals and molecules, whose runs had their own cutoff and k-meshes, with no correction. The electrons' responses are plain r²SCAN's. The spectrum is of independent electrons on a finer mesh, with the empty bands raised by HSE06's shift. Tauc's line is fitted where α is 30,000 to 200,000 per cm, and no gap is given where it ends well below the cells' lowest transitions. The index is at 633 nm, from ε∞ in a finite field, with that spectrum's dispersion.", "check_against_measurements": {"summary": "Against measurements on dense films and bulk glasses of oxides and oxynitrides, this method's mean error, and its root-mean-square error in a change, were: density 1% low and 5% (45 cases); Young's modulus 18% low and 21% (29 cases); index 1% high and 3% (34 cases); dielectric constant κ 3% low and 37% (76 cases); Tauc gap 13% low and 23% (31 cases, and 1 with no value). Over amorphous materials of all sorts, they were 1% high and 2% for 50 bond lengths, and 1% high and 13% for 53 coordination numbers. No formation energy or thermal conductivity was compared.", "properties": {"density": {"bar": "met", "least_change_taken_as_resolved": "12%"}, "Young's modulus": {"bar": "missed, with an error in a change of 21% (23% among films), against a bar of 11% and 64% for predicting no change", "least_change_taken_as_resolved": "26%"}, "refractive index": {"bar": "missed, with an error in a change of 4.1% among films, against a bar of 3.5% and 19% for predicting no change", "least_change_taken_as_resolved": "7%"}, "dielectric constant κ": {"bar": "missed, with an error in a change of 37% (45% among films), against a bar of 15% and 90% for predicting no change", "least_change_taken_as_resolved": "57%"}, "Tauc gap": {"bar": "missed, with an error in a change of 23%, against a bar of 9% and 39% for predicting no change", "least_change_taken_as_resolved": "26%"}, "mean bond length": {"bar": "missed, with an error in a change of 2.7% among films, against a bar of 2% and 22% for predicting no change", "least_change_taken_as_resolved": "4%"}, "mean coordination number": {"bar": "missed, with an error in a change of 13% (15% among films), against a bar of 10% and 69% for predicting no change", "least_change_taken_as_resolved": "17%"}}}, "atoms_in_the_cell": {"Al": 5, "Hf": 17, "La": 7, "N": 4, "O": 58, "Zr": 6}, "density_g_per_cm3": 7.229, "youngs_modulus_gpa": 141.323, "mean_coordination": 6.314, "mean_bond_length_angstrom": 2.172, "formation_energy_ev_per_atom": -3.542, "static_dielectric_constant": 16.95, "refractive_index": 2.067, "tauc_gap_ev": 4.582, "bulk_modulus_gpa": 126.646, "shear_modulus_gpa": 53.775, "electronic_dielectric_constant": 4.134, "hse06_gap_between_levels_at_gamma_ev": 4.555, "failures": [], "structure_from_the_learned_potential": {"cubic_cell_side_angstrom": 10.917, "positions_angstrom": {"Al": [[5.497, 10.469, 4.226], [3.36, 5.993, 5.412], [8.708, 5.168, 4.311], [3.567, 3.452, 7.325], [4.49, 0.287, 9.806]], "Hf": [[6.087, 7.438, 4.702], [0.684, 4.928, 3.252], [8.407, 10.022, 5.346], [2.586, 9.023, 9.903], [9.888, 4.675, 7.874], [6.536, 4.319, 6.219], [6.125, 1.183, 6.727], [7.495, 6.703, 10.4], [8.29, 7.296, 7.381], [10.498, 0.418, 0.466], [5.116, 1.651, 1.301], [0.694, 1.874, 5.661], [10.512, 9.742, 8.431], [0.283, 10.498, 3.557], [4.932, 6.696, 7.918], [9.243, 1.649, 7.874], [4.701, 4.343, 10.137]], "La": [[5.034, 4.777, 2.672], [8.353, 2.006, 3.48], [9.525, 3.742, 0.466], [2.935, 9.551, 6.16], [5.378, 9.157, 1.493], [9.223, 7.742, 2.245], [7.212, 9.98, 9.47]], "N": [[0.188, 0.698, 7.643], [9.903, 0.728, 4.699], [10.314, 6.262, 4.159], [3.443, 1.268, 0.148]], "O": [[1.918, 7.066, 5.963], [10.293, 9.801, 1.721], [1.097, 3.312, 4.315], [5.656, 0.682, 8.546], [4.58, 9.442, 10.16], [7.207, 8.569, 6.159], [5.523, 4.746, 8.282], [7.555, 6.449, 3.74], [5.826, 5.895, 0.065], [7.023, 0.58, 4.917], [3.779, 2.627, 2.562], [9.312, 0.259, 9.646], [6.03, 0.314, 0.12], [0.641, 4.989, 9.199], [1.674, 0.279, 4.898], [0.933, 0.923, 2.097], [9.093, 1.628, 1.272], [7.441, 8.407, 0.57], [4.969, 5.188, 4.956], [0.708, 2.028, 10.559], [3.41, 7.997, 8.255], [9.738, 9.016, 4.156], [1.346, 8.71, 3.997], [10.615, 6.51, 7.229], [2.183, 2.386, 7.004], [3.293, 4.464, 0.754], [3.499, 3.001, 9.038], [7.233, 3.9, 4.359], [8.888, 5.983, 0.703], [5.671, 0.446, 2.742], [8.632, 5.228, 6.187], [0.87, 10.228, 10.077], [3.119, 5.158, 6.983], [2.623, 5.783, 3.783], [6.506, 7.665, 8.733], [9.679, 8.845, 6.628], [5.912, 3.356, 0.681], [6.79, 9.18, 3.806], [0.801, 4.073, 1.329], [4.82, 10.812, 5.843], [6.526, 6.338, 6.56], [2.988, 8.557, 1.047], [1.24, 6.573, 1.804], [4.835, 7.098, 2.902], [8.044, 0.06, 7.269], [4.062, 9.347, 3.758], [3.373, 5.835, 9.509], [8.98, 8.395, 9.03], [8.395, 5.733, 8.795], [1.177, 8.751, 7.815], [7.559, 2.665, 6.971], [1.363, 7.388, 10.001], [10.255, 3.077, 6.718], [4.391, 7.465, 5.951], [4.989, 2.856, 6.432], [3.054, 10.817, 8.657], [9.529, 4.08, 3.052], [9.263, 3.165, 9.162]], "Zr": [[1.745, 5.612, 0.061], [0.047, 7.662, 5.384], [1.813, 1.458, 8.898], [1.68, 6.628, 8.054], [2.779, 7.775, 2.855], [2.17, 2.361, 1.363]]}}, "structure_relaxed_by_dft": {"cubic_cell_side_angstrom": 10.922, "positions_angstrom": {"Al": [[5.702, 10.374, 4.243], [3.343, 6.086, 5.535], [8.635, 5.239, 4.285], [3.659, 3.509, 7.322], [4.492, 0.326, 9.827]], "Hf": [[6.058, 7.525, 4.898], [0.616, 4.911, 3.26], [8.519, 10.085, 5.324], [2.541, 9.043, 9.964], [9.9, 4.672, 7.794], [6.52, 4.349, 6.229], [6.13, 1.206, 6.68], [7.631, 6.841, 10.295], [8.363, 7.344, 7.378], [10.504, 0.459, 0.496], [5.118, 1.639, 1.37], [0.787, 1.838, 5.68], [10.544, 9.754, 8.482], [0.378, 10.468, 3.551], [5.058, 6.688, 8.212], [9.266, 1.657, 7.849], [4.628, 4.236, 10.131]], "La": [[4.937, 4.721, 2.798], [8.508, 2.094, 3.528], [9.453, 3.822, 0.406], [3.038, 9.512, 6.296], [5.284, 9.093, 1.466], [8.933, 7.897, 2.371], [7.221, 10.086, 9.479]], "N": [[0.212, 0.701, 7.645], [9.979, 0.694, 4.719], [10.28, 6.301, 4.172], [3.49, 1.293, 0.194]], "O": [[1.981, 7.226, 6.052], [10.203, 9.871, 1.763], [1.021, 3.243, 4.244], [5.616, 0.723, 8.512], [4.567, 9.48, 10.192], [7.29, 8.573, 6.133], [5.222, 4.58, 8.052], [7.423, 6.493, 3.774], [5.823, 5.967, 10.206], [7.076, 0.628, 4.844], [3.767, 2.606, 2.612], [9.323, 0.292, 9.639], [6.041, 0.386, 0.121], [0.573, 4.964, 9.186], [1.752, 0.232, 4.923], [0.945, 0.907, 2.097], [9.105, 1.728, 1.268], [7.366, 8.47, 0.547], [4.992, 5.421, 4.99], [0.751, 2.038, 10.565], [3.449, 7.91, 8.441], [9.878, 9.028, 4.203], [1.473, 8.703, 3.98], [10.634, 6.527, 7.205], [2.247, 2.385, 6.992], [3.23, 4.329, 0.721], [3.506, 2.921, 9.017], [7.173, 3.924, 4.328], [8.762, 6.038, 0.776], [5.365, 0.236, 2.743], [8.621, 5.227, 6.141], [0.825, 10.241, 10.138], [2.89, 5.098, 6.942], [2.542, 5.762, 3.927], [6.644, 7.884, 8.663], [9.741, 8.887, 6.665], [5.853, 3.448, 0.737], [7.121, 9.236, 3.769], [0.721, 4.039, 1.341], [4.94, 10.719, 5.825], [6.574, 6.33, 6.75], [2.802, 8.804, 1.111], [1.245, 6.47, 1.788], [4.515, 6.875, 2.212], [8.037, 0.092, 7.239], [4.605, 8.82, 4.004], [3.26, 5.679, 9.513], [9.049, 8.354, 9.118], [8.449, 5.746, 8.765], [1.24, 8.767, 7.976], [7.554, 2.703, 6.97], [1.396, 7.337, 10.085], [10.277, 3.054, 6.664], [4.446, 7.455, 6.24], [4.976, 2.826, 6.261], [3.044, 10.816, 8.701], [9.488, 4.177, 3.043], [9.267, 3.189, 9.113]], "Zr": [[1.686, 5.498, 10.912], [0.099, 7.678, 5.372], [1.834, 1.483, 8.884], [1.711, 6.612, 8.092], [2.657, 7.596, 2.701], [2.165, 2.379, 1.382]]}}, "run_times": ["melt and quench on the learned potential PET-MAD-S 1.6 (with VASP's single points, to correct its pressure), 6 runs (97 to 100 atoms): 3,718 to 4,695 s each on 4 vCPUs (Intel Xeon).", "r²SCAN+rVV10 relaxation in VASP, 6 runs (97 to 100 atoms): 408 to 2,100 s each on 16 vCPUs (AMD EPYC, Intel Xeon).", "r²SCAN response to a field in VASP, 4 runs (97 to 100 atoms): 1,719 to 3,006 s each on 16 vCPUs (AMD EPYC, Intel Xeon).", "r²SCAN+rVV10 force constants in VASP, 4 runs (97 to 100 atoms): 914 to 1,697 s each on 16 vCPUs (AMD EPYC, Intel Xeon).", "r²SCAN+rVV10 elastic constants in VASP, 6 runs (97 to 100 atoms): 1,038 to 2,237 s each on 16 vCPUs (AMD EPYC, Intel Xeon).", "HSE06 levels in VASP, 4 runs (97 to 100 atoms): 215 to 389 s each on 16 vCPUs (AMD EPYC, Intel Xeon).", "r²SCAN optical spectrum in VASP, 4 runs (97 to 100 atoms): 715 to 1,004 s each on 16 vCPUs (AMD EPYC, Intel Xeon)."]}